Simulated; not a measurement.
{"formula": "Sc3Ni8Ir", "space_group": "R3m", "property": "magnetocrystalline anisotropy and orbital moments", "method": {"name": "r²SCAN with spin–orbit coupling, in the projected form, by second variation, summed by tetrahedra, without the spins' canting", "program": "dft", "known_error": "On 20 ferromagnetic metals in our tests, given their measured structures and orders, it had the measured easy direction for 16 and the anisotropy constant within a factor of two for 10, but another order can reverse its sign. r²SCAN has no unique form for spins that can tilt. On 60 random magnets with small cells, in the DFT code but with smearing, older PAW data and coarser k-meshes, the spin–orbit part in its multicollinear form, which we trust less, differed from the projected form's by a median of 21%, and had the other sign for 6."}, "notes": ["With so heavy an element, second variation can be a third off a self-consistent result.", "The anisotropy is for 0 K, and includes the dipolar energy. We haven't tested the orbital moments against measurements.", "An element's sites are numbered as they come in the structure.", "The remaining notes are on the crystal's structure and ground state.", "r²SCAN can give a metal moments that are too large, or that the real one lacks, and can choose the wrong order."], "structure": {"cell": {"a": 4.782, "c": 23.555}, "sites": [["Sc", "3a", 0, 0, 0], ["Sc", "3a", 0, 0, 0.1313], ["Sc", "3a", 0, 0, 0.518], ["Ni", "3a", 0, 0, 0.3194], ["Ni", "3a", 0, 0, 0.8195], ["Ni", "9b", 0.167, 0.833, 0.4024], ["Ni", "9b", 0.1686, 0.8314, 0.9031], ["Ir", "3a", 0, 0, 0.6371]], "relaxed_in": "r²SCAN", "starting_structure": "a calculated one from the Alexandria database"}, "values": {"anisotropy_constant_MJ_per_m3": 1.84, "anisotropy_energy_meV_per_magnetic_atom": 0.2, "easy_axis": "c", "direction_is_clear_of_the_k_point_error": true, "spin_magnetisation_T": 0.2, "orbital_moments_μB": {"spins along c": {"Sc1": -0.007, "Sc2": -0.004, "Sc3": -0.001, "Ni1": -0.007, "Ni2": 0.022, "Ni3": 0.02, "Ni4": 0.011, "Ir": 0.179}, "spins along a": {"Sc1": -0.003, "Sc2": -0.006, "Sc3": -0.006, "Ni1": 0.027, "Ni2": 0.018, "Ni3": 0.016, "Ni4": 0.017, "Ir": 0.168}}}, "ground_state": {"method": "r²SCAN", "program": "dft", "energy_above_hull_meV_per_atom": 46, "magnetic_order": "ferromagnetic"}, "notes_on_the_results": {"notes": ["Spin–orbit coupling is added to the collinear state by second variation. In r²SCAN the spin moments within atomic spheres are Sc1 −0.10, Sc2 −0.11, Sc3 −0.09, Ni1 0.53, Ni2 0.32, Ni3 0.34, Ni4 0.40, Ir 0.47 μB. The magnetic atoms are taken to be those of Ni1, Ni2, Ni3, Ni4 and Ir.", "The easy axis is c. Spins at right angles to it, along a, cost 0.199 meV per magnetic atom more, so K = 1.84 MJ/m³, to within about 0.08 from the k-points and how they are summed.", "In meV per magnetic atom, the energy along a less that along c is made of +0.182 from spin–orbit coupling in second variation with smearing, +0.017 from removing the smearing and +0.000 from the dipolar fields between the atoms (without a sample's shape). Half the change in each element's spin–orbit energy is Sc −0.001, Ni −0.051, Ir +0.209. That splits what two elements cause together equally between them, and would add up to the first part if second order were exact.", "Orbital moments are means over a site's atoms, projected on orthogonalised (Löwdin) atomic orbitals, in second variation, and positive where parallel to the atom's spin.", "The anisotropy field 2|K|/M would be 23.2 T and the hardness 7.62, but no field, magnetic hardness or energy product is given as a value where μ₀M is under 0.2 T.", "The dipolar part is summed over the spin density of the run without spin–orbit coupling. It leaves out each atom's field on itself, taking an atom to be all the points that lie nearest to it.", "In its projected form, r²SCAN sees the spin density only along the direction that is being tested, so a tilt of the spins away from that direction has no exchange field. Symmetry lets the spins cant when they lie along some of these directions. The projected form leaves out the energy of that canting, which can exceed the whole anisotropy, and reverse its sign.", "The finest k-mesh has 6,912 points. The directions' energies are summed on it by tetrahedra, which have no smearing but converge more slowly with the k-mesh. The density, the spin and orbital moments and the elements' shares have a Gaussian smearing of 0.1 eV. The PAW data and the cutoff, of 627 eV, are the defaults of the DFT code."]}, "run_times": {"this_property": ["r²SCAN single point (12 atoms, 256 k-points, spin-polarised): 52 s on 8 vCPUs (Intel Xeon).", "NumPy and SciPy, dipolar sum over the spin density: 8 s on 8 vCPUs (Intel Xeon).", "r²SCAN single point with force-theorem magnetic anisotropy, continued from the converged state, 2 runs (12 atoms, 256 k-points, spin-polarised): 8.5 min (2,048-point k-mesh for the non-self-consistent bands) and 20 min (6,912-point k-mesh for the non-self-consistent bands) on 8 vCPUs (Intel Xeon).", "Together these used 3.9 vCPU-hours."]}}